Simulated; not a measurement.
{"formula": "Ca3Mo2O7", "space_group": "Cmc2_1", "property": "Bader charges", "method": {"name": "r²SCAN+U (U = 2.7 eV on Mo), with Bader's analysis of the density", "program": "our DFT code", "known_error": "In our tests on over 100 crystals, our DFT code's and VASP's mean charges of an element differed by 0.01 e in the median, and by about 0.3 e at most, in perchlorates, where our DFT code's match a calculation with all the electrons."}, "notes": ["Sites are numbered by element in the order of the structure's list, and are given only where an element's atoms differ by 0.05 e or more.", "A Bader charge is not an oxidation state: in a salt it's usually smaller, and in an alloy it also counts how the atoms share the space.", "Our own script averages the atoms' charges, and gives any maximum of the density on a bond between two like atoms of a non-metal or metalloid to those atoms.", "The remaining notes are on the crystal's structure and ground state.", "The gap in r²SCAN+U may be too narrow, but a U on Mo or W can also open a gap in a crystal that is really a metal.", "r²SCAN+U can choose the wrong magnetic order, or give one to a crystal that really has none."], "values": {"mean_charges_e": {"Ca": 1.59, "Mo": 2.32, "O": -1.34}, "charges_of_unlike_sites_e": {"O1": -1.31, "O2": -1.34, "O3": -1.33, "O4": -1.37}, "mean_basin_volumes_Å3": {"Ca": 11.8, "Mo": 10.4, "O": 13.7}}, "structure": {"cell": {"a": 19.358, "b": 5.535, "c": 5.687}, "sites": [["Ca", "4a", 0, 0.2346, 0], ["Ca", "8b", 0.1888, 0.2424, 0.1084], ["Mo", "8b", 0.1009, 0.2514, 0.5555], ["O", "4a", 0, 0.3444, 0.5842], ["O", "8b", 0.0798, 0.0556, 0.2641], ["O", "8b", 0.1199, 0.4468, 0.843], ["O", "8b", 0.2, 0.1631, 0.5186]], "relaxed_in": "r²SCAN+U (U = 2.7 eV on Mo)", "starting_structure": "a calculated one from the Materials Project"}, "ground_state": {"method": "r²SCAN+U", "program": "our DFT code", "energy_above_hull_meV_per_atom": 12, "magnetic_order": "antiferromagnetic"}, "run_times": {"this_property": ["Our DFT code, r²SCAN+U single point with Bader charges (24 atoms, 189 k-points, spin-polarised): 84 s on 16 vCPUs (AMD EPYC)."]}}